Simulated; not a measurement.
{"formula": "SrBiO2F", "space_group": "P2_1/m", "property": "effective masses", "method": {"name": "r²SCAN without spin–orbit coupling or phonons, as the bare bands' conductivity masses, averaged over each edge's carriers at 300 K", "program": "The DFT code and BoltzTraP2 26.3.1", "known_error": "In our tests against HSE06 with spin–orbit coupling, r²SCAN's mean masses were 8% off for the electrons of 12 semiconductors and 13% off for the holes of nine, which were mostly too light."}, "notes": ["A carrier's mass is the harmonic mean over directions.", "The distance to the next band is the least at one k-point, among the states within 0.1 eV of the edge.", "Spin–orbit coupling on its heavy atoms can change the masses markedly.", "Coordinates of k are in the reciprocal axes of the conventional cell.", "The remaining notes are on the crystal's structure and ground state.", "With spin–orbit coupling a gap in r²SCAN is usually too narrow, so it needn't be nearer the real one than the gap without."], "values": {"electron_mass_mₑ": 0.81, "electron_masses_by_direction_mₑ": {"along a": 0.52, "along b": 0.58, "normal to the ab plane": 28}, "electron_density_of_states_mass_mₑ": 2.6, "effective_density_of_conduction_states_at_300_K_per_cm3": 1.1e+20, "conduction_bottom_at": "near k = (0.49, 0.4, −0.52)", "distance_to_the_next_conduction_band_eV": 0.11, "hole_mass_mₑ": 1.4, "hole_masses_by_direction_mₑ": {"at 2° from a": 0.88, "along b": 1.3, "at 2° from the normal to the ab plane": 5.5}, "hole_density_of_states_mass_mₑ": 1.7, "effective_density_of_valence_states_at_300_K_per_cm3": 5.5e+19, "valence_top_at": "zone-boundary point k = (0, 0, 0.5)", "distance_to_the_next_valence_band_eV": 0.68}, "structure": {"cell": {"a": 6.468, "b": 4.128, "c": 8.059, "beta": 118.51}, "sites": [["Sr", "2e", 0.2168, 0.25, 0.4605], ["Bi", "2e", 0.203, 0.25, 0.9613], ["O", "2e", 0.0338, 0.25, 0.672], ["O", "2e", 0.9486, 0.25, 0.0691], ["F", "2e", 0.5304, 0.25, 0.3745]], "relaxed_in": "r²SCAN", "starting_structure": "a calculated one from the Open Quantum Materials Database"}, "ground_state": {"method": "r²SCAN", "program": "dft", "energy_above_hull_meV_per_atom": 43, "magnetic_order": "none"}, "notes_on_the_results": {"notes": ["The remaining notes are on the crystal's structure and ground state.", "Without spin–orbit coupling, a wide gap in r²SCAN of an oxide of Bi is typically within about 10% of the measured edge of absorption."]}, "run_times": {"this_property": ["r²SCAN single point with band energies, 2 runs (10 atoms, 48 k-points): 9 s (bands at 1 k-point) and 19 s (bands at 84 k-points) on 4 vCPUs (AMD EPYC).", "r²SCAN single point with band energies, 4 runs (10 atoms, 48 k-points): from 10 s (bands at 320 k-points) to 19 s (bands at 262 k-points) on 16 vCPUs (AMD EPYC), summing to 54 s.", "BoltzTraP2, band interpolation and Boltzmann transport (10 atoms, 3 bands, 595 irreducible k-points): 5 s on 4 vCPUs (AMD EPYC).", "Together these used 17 vCPU-minutes."]}}